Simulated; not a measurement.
{"formula": "La2MgIr2Al", "space_group": "Ibam", "property": "optical response and colour of a metal", "method": {"name": "r²SCAN", "program": "dft", "known_error": "In our tests on 21 metals, its reflectance near 633 nm missed the measured one by 4 percentage points in the median, but by 19 to 28 in copper, TiN and AuAl₂, and in an earlier test by 38 in VN."}, "notes": ["The spectrum is that of independent particles, without local fields or spin–orbit coupling. The free electrons' damping isn't calculated, but taken as 0.1 eV. The transitions between bands are smeared by 0.1 eV, and their lifetimes, which would smooth peaks and dips, are left out.", "A reflectance is a flat surface's at normal incidence, and the colour is that of its mirror reflection in daylight. They and ε are means over polarisations. The film is free-standing and has that mean ε, and the sunlight is AM1.5G. The sphere is far smaller than the wavelength, and a value for a range is a mean over photon energy. The dip is the lowest clear local minimum from 390 to 750 nm, and its place is only rough.", "r²SCAN misplaces the f levels of La, so the transitions from or to them are unreliable.", "The lowest plasmon is taken as the first energy at which ε₁ rises through zero with an ε₂ under 2, or under 5 if that zero is sharp. The strongest peak of energy loss can lie far higher. Over 8 eV ε₁ often grazes zero, so the plasmon can be many eV wide, and another zero could have counted. Its energy hasn't been tested against measurement."], "structure": {"cell": {"a": 5.847, "b": 15.353, "c": 5.891}, "sites": [["La", "8j", 0.2443, 0.1685, 0], ["Mg", "4a", 0, 0, 0.25], ["Ir", "8j", 0.2286, 0.3892, 0], ["Al", "4b", 0.5, 0, 0.25]], "relaxed_in": "r²SCAN", "starting_structure": "a calculated one from the Alexandria database"}, "values": {"unscreened_plasma_energy_of_free_electrons_eV": 3.52, "least_unscreened_plasma_energy_over_polarisations_eV": 2.05, "polarisation_of_plasmon_and_onset": "along c", "lowest_plasmon_eV": 13.5, "interband_onset_eV": null, "reflectance_percent": {"450 nm": 53, "550 nm": 47, "633 nm": 54, "650 nm": 56}, "permittivity_at_633_nm": {"ε1": -2.9, "ε2": 15}, "dip_in_reflectance": {"wavelength_nm": 560, "reflectance_percent": 46}, "interband_ε2": {"0.5 eV": 57, "0.75 eV": 48, "1 eV": 37, "1.25 eV": 33, "1.5 eV": 26, "2 eV": 15, "3 eV": 15, "5 eV": 8.5}, "plasmonic_quality_−ε1/ε2_at_633_nm": 0.19, "colour_CIELAB": {"L*": 76, "a*": 3, "b*": -4, "C*": 5}, "sunlight_absorbed_by_an_opaque_piece_percent": 41, "daylight_through_a_10_nm_film_percent": 28, "width_of_hyperbolic_range_eV": 0.0, "absorption_of_a_small_sphere_in_water_um2_per_um3": {"400 to 700 nm": 15, "700 to 1350 nm": 4.8}, "mean_interband_ε2_from_800_to_2500_nm": 39}, "ground_state": {"method": "r²SCAN", "program": "dft", "energy_above_hull_meV_per_atom": 36, "magnetic_order": "none"}, "notes_on_the_results": {"notes": ["The free electrons' plasma energy is 3.52 eV (4.0 along a, 2.0 along b and 4.1 along c). The plasmon is given for light polarised along c, where the crystal conducts best. That polarisation's ε₁ first rises through zero at 2.23 eV, but with an ε₂ of 15 that is too damped to count as a plasmon. The lowest zero that is sharp, or has little loss, is the plasmon at 13.50 eV.", "Up to 8 eV, the mean ε₂ of the transitions between bands has a local peak of 18 at 2.5 eV. For light polarised along c, the ε₂ of the transitions between bands is already over 1 at 0.3 eV, the lowest energy that is looked at, so no onset is given. A clear window, in which it stays under 1 just above the plasmon, is looked for only where the plasmon lies under 5 eV.", "At 633 nm, by axis, ε is −4.0 + 17i along a, 1.9 + 14i along b and −6.6 + 15i along c. Depending on the polarisation, it reflects 56% along a, 46% along b and 59% along c, a contrast of 13 points.", "Between 0.5 and 5 eV, a small sphere of it in water absorbs with its most prominent peak at 2.08 eV, where its cross-section for each volume is 14 μm² per μm³ and ε is −3.7 + 14i for the polarisation that absorbs most. By 5 eV that cross-section has risen further, to 64. The sphere's plasmon needs ε₁ near −3.5 and a small ε₂.", "From 0.31 eV to 2.23 eV, ε₁ is negative for one polarisation and positive for another, and that is the widest of several such stretches. But to count as hyperbolic it has to be larger in size than ε₂ in both, and no such range is 0.05 eV wide. Within that stretch it comes nearest at 2.06 eV, where ε is −1.7 + 16i along a, 3.8 + 12i along b and −4.3 + 14i along c."]}, "run_times": {"this_property": ["r²SCAN single point with independent-particle optics (12 atoms, 240 k-points, 120-point k-mesh for the optics, 213 bands, k·p interpolation between the k-points): 5.5 min on 4 vCPUs (Intel Xeon)."]}}